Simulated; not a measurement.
{"formula": "IF7", "space_group": "Aea2", "property": "effective masses", "method": {"name": "r²SCAN+rVV10 without spin–orbit coupling or phonons, as the bare bands' conductivity masses, averaged over each edge's carriers at 300 K", "program": "The DFT code and BoltzTraP2 26.3.1"}, "notes": ["A carrier's mass is the harmonic mean over directions.", "The distance to the next band is the least at one k-point, among the states within 0.1 eV of the edge.", "Values are capped at 50 mₑ. A heavier mass is only rough, and the interpolation's noise can make it far too light.", "Coordinates of k are in the reciprocal axes of the conventional cell.", "The remaining notes are on the crystal's structure and ground state.", "In a crystal of molecules, the gap in r²SCAN+rVV10 was typically 35 to 45% narrower than by G₀W₀ in our tests."], "caution": "Some of these results are doubtful; see the notes after them.", "structure": {"cell": {"a": 8.797, "b": 8.451, "c": 5.931}, "sites": [["I", "4a", 0, 0, 0], ["F", "4a", 0, 0, 0.3152], ["F", "8b", 0.1005, 0.08, 0.745], ["F", "8b", 0.1675, 0.3736, 0.5114], ["F", "8b", 0.1043, 0.1825, 0.0907]], "relaxed_in": "r²SCAN+rVV10", "starting_structure": "a calculated one from the Materials Project"}, "values": {"electron_mass_mₑ": 1.2, "electron_masses_by_direction_mₑ": {"along a": 1.2, "along b": 1.2, "along c": 1.4}, "electron_density_of_states_mass_mₑ": 1.2, "effective_density_of_conduction_states_at_300_K_per_cm3": 3.3e+19, "conduction_bottom_at": "Γ", "distance_to_the_next_conduction_band_eV": 0.49, "hole_mass_mₑ": 17, "hole_masses_by_direction_mₑ": {"along c": 5.7, "along b": "over 50", "along a": "over 50"}, "hole_density_of_states_mass_mₑ": 34, "effective_density_of_valence_states_at_300_K_per_cm3": 5.1e+21, "valence_top_at": "near k = (0.5, 0.21, 0.47)", "distance_to_the_next_valence_band_eV": 0.0}, "ground_state": {"method": "r²SCAN+rVV10", "program": "dft", "energy_above_hull_meV_per_atom": 0, "magnetic_order": "none"}, "notes_on_the_results": {"notes": ["Holes, whose edge lies at a point near k = (0.5, 0.21, 0.47): 5.69 mₑ along c, 350 along b and 2000 along a, with a harmonic mean of 16.8. Their density-of-states mass, with all bands and valleys, is 34.5 mₑ. Two bands meet at the edge, to within 5 meV.", "The remaining notes are on the crystal's structure and ground state.", "The crystal's relaxation moved far from the starting structure."], "on_the_method": {"known_error": "We have no test on crystals of molecules or on bands as narrow as its holes', whose masses depend strongly on the functional, and whose real carriers often hop as small polarons."}}, "run_times": {"this_property": ["r²SCAN+rVV10 single point with band energies, 5 runs (16 atoms, 48 k-points): from 6 s (bands at 55 k-points) to 66 s (bands at 320 k-points) on 16 vCPUs, summing to 1.9 min.", "r²SCAN+rVV10 single point with band energies (16 atoms, 48 k-points, bands at 1 k-point): 17 s on 4 vCPUs (Intel Xeon).", "BoltzTraP2, band interpolation and Boltzmann transport (16 atoms, 4 bands, 258 irreducible k-points): 5 s on 4 vCPUs (AMD EPYC).", "Together these used 32 vCPU-minutes."]}}